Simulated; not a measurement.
{"formula": "Ni3Ge4", "space_group": "C2/m", "property": "phonon-limited electrical resistivity", "method": {"name": "Harmonic phonons and their coupling to the electrons by linear response in r²SCAN, without spin–orbit coupling, and then the Boltzmann equation, whose result our own script scales to the converged plasma energy", "program": "dft", "known_error": "In our tests it gave 0.35 to 1.6 times the measured resistivities of 37 compounds, and typically 0.85 times."}, "notes": ["The mesh of phonons stands for a supercell 11 Å wide. The electrons' smearing of 0.4 eV, with which the phonons were calculated, can hide a weak charge-density wave. For the sums over the Fermi surface, the phonons and their coupling were interpolated onto a much denser mesh.", "The resistivity that is given without an axis is the inverse of the conductivity's mean over directions, the mean free path is a mean too, and the plasma energy a root mean square.", "Spin fluctuations are left out, and if they are strong here they would add to the resistivity.", "In our tests on 20 superconductors, λ in r²SCAN was typically 1.5 times the value inferred from experiment."], "caution": "Some of these results are doubtful; see the notes after them.", "values": {"resistivity_300K_microohm_cm": 23, "principal_resistivity_300K_microohm_cm": [16, 22, 44], "directions_of_principal_resistivity": ["along b", "at 17° to c", "at 30° to a"], "resistivity_rise_300K_percent_per_K": 0.36, "resistivity_77K_microohm_cm": 3.7, "resistivity_of_8nm_wire_along_best_of_three_axes_300K_microohm_cm": 26, "current_weighted_mean_free_path_300K_nm": 6.3, "drude_lifetime_300K_fs": 10, "electronic_thermal_conductivity_by_wiedemann_franz_300K_W_per_m_K": 32, "plasma_energy_eV": 4.6, "principal_plasma_energy_eV": [3.3, 4.7, 5.5], "directions_of_principal_plasma_energy": ["at 29° to a", "at 16° to c", "along b"], "root_mean_square_fermi_speed_1e6_m_per_s": 0.52, "states_of_both_spins_at_fermi_level_per_eV_per_atom": 0.43, "electron_phonon_coupling_lambda": 0.41, "transport_electron_phonon_coupling": 0.44, "phonon_energy_below_which_half_of_the_transport_coupling_lies_meV": 16, "phonon_energy_below_which_half_of_the_resistivity_at_77K_lies_meV": 14}, "structure": {"cell": {"a": 11.206, "b": 3.734, "c": 4.819, "beta": 102.93}, "sites": [["Ni", "2a", 0, 0, 0], ["Ni", "4i", 0.2106, 0, 0.3332], ["Ge", "4i", 0.1776, 0, 0.8207], ["Ge", "4i", 0.4341, 0, 0.6801]], "relaxed_in": "r²SCAN", "starting_structure": "a calculated one from the Alexandria database"}, "ground_state": {"method": "r²SCAN", "program": "dft", "energy_above_hull_meV_per_atom": 37, "magnetic_order": "none"}, "notes_on_the_results": {"notes": ["In μΩ cm, the resistivity is 1207 times the transport coupling, λ_tr, over the square of the plasma energy in eV, times 0.96 for how fully 300 K excites the phonons, and times 0.96 for the rest: the current favours the states that scatter least, and the bands change within kT of the Fermi level. The rise with temperature and the value at 77 K are by Ziman's formula, which at 77 K lay 10 to 80% above the full Boltzmann equation in our tests.", "The wire is a square one along b, the best of three directions at right angles, whose walls scatter every electron diffusely. Wires in other directions may differ: in our two tests on cubic metals, they gave up to 7% more in NiAl, and about twice as much in ReO₃.", "The mean free path isn't scaled to the converged plasma energy, and its convergence with the mesh for the Fermi surface wasn't checked. With an eighth of the points on the mesh for the Fermi surface, the resistivity comes out within 1%, and the wire's differs by 1%. The full mesh's density of states is within 3% of the converged one. The phonons' own mesh wasn't refined. At q = (0.5, 0.5, 0), q = (0.5, 0.5, −0.5), q = (1, 0, 0) and q = (1, 0, −0.5) in the reciprocal axes of the cell that is given, where a distortion would double the primitive cell, the phonons are merely interpolated, so an instability there could be missed."]}, "run_times": {"this_property": ["r²SCAN single point (7 atoms, 100 k-points): 5 s on 4 vCPUs (AMD EPYC).", "r²SCAN single point (7 atoms, 1,024 k-points): 5 s on 16 vCPUs (AMD EPYC).", "r²SCAN relaxation (7 atoms, 420 k-points, 2 steps): 9 s on 16 vCPUs (Intel Xeon).", "r²SCAN DFPT electron–phonon coupling with its ground state, Boltzmann resistivity and Eliashberg equations (7 atoms, 324 k-points, 12-point q-mesh, 6,144-point fine k- and q-mesh): 41 min on 60 vCPUs (AMD EPYC).", "Together these used 41 vCPU-hours."]}}